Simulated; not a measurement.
{"material": "amorphous SiO₂/largely crystalline HfO₂ with an oxide layer of 75% Sm and 25% P", "family": "dipole layers between amorphous silica and largely crystalline hafnia", "design": {"dopant": "Sm", "codopant": "P", "share": 25}, "added_cations_1e14_per_cm2": {"P": 1.81, "Sm": 5.44}, "method": "Learned potentials made this structure. NEP89 quenched the two films, and PET-MAD relaxed them, and then, with every mass set to 25 u, melted the middle of the stack at 5000 K, held it at 3200 K for 4.5 ps, cooled it to 1400 K in 9 ps and then to 100 K, and relaxed it. r²SCAN in our DFT code at 500 eV (PAW, Γ point, dipole correction) then relaxed it for up to 12 steps, towards 0.12 eV/Å. Atoms tagged 0 stayed where the potentials put them, and those tagged 2 moved as one body. The undoped stacks' and crystalline oxides' values were calculated beforehand in our DFT code, with the same PAW files. A threshold shift is the vacuum step of a blank, which is the same stack with a layer of HfO₂, less this stack's. The learned potential is poor for open 4f shells, so it melted Y in place of Sm, and only the DFT relaxation tells the two apart. There Sm is trivalent, with its 4f electrons held in the core, so their levels are left out of the gap. In trials with P alone, no chain of bonds joined the silica to the hafnia in 3 of 16 cells. The shift of such a cell is that of two separate faces with the oxide between them, and not of a bonded gate stack.", "check_against_measurements": "This method missed its check: for six elements, differences between mean shifts were 0.32 V off, where 0.25 was allowed and predicting no change gives 0.44. That supports a large change's direction, and not its size. The other quantities are unchecked. No measured shift was compared for P. No measured shift was compared for Sm.", "limits": "There is no silicon channel, gate metal or fixed charge, and the layer was put at the interface by hand. The potentials have no explicit long-range electrostatics. PET-MAD's energies favour large dipoles more than r²SCAN's do, so it probably exaggerates differences between layers. The slab's free faces can set its gap. The melt's height is fixed by an assumed volume for each oxide, which the added thickness mostly repeats.", "note": "This is one small glass. Its step scatters from glass to glass by 0.6 to 1.2 V, depending on the layer, so only the mean of many is a prediction. A state's shares are as our DFT code divides it among the atoms, and another division would give other shares.", "caution": "Some of these results are doubtful; see the notes after them.", "zero_of_the_shifts": "The blank only adds HfO₂ to HfO₂, which should shift nothing, yet its vacuum step lies 0.26 ± 0.05 V from that of the stack with no layer, for an unknown cause. So the zero of these shifts is unsure by about that much, and those from the blank were mostly more negative than the measured ones.", "threshold_shift_of_all_cells_V": {"mean": -0.531, "standard_error": 0.08, "cells": 126, "mean_from_the_stack_with_no_layer": -0.278}, "r2SCAN": {"vacuum_step_hafnia_less_silica_eV": -1.384, "slab_gap_eV": 4.323, "highest_filled_state_shares": {"Si": 0.03, "O": 0.94, "Hf": 0.02, "Sm": 0.01, "P": 0.0}, "lowest_empty_state_shares": {"Si": 0.0, "O": 0.41, "Hf": 0.59, "Sm": 0.01, "P": 0.0}, "threshold_shift_V": -0.096, "largest_force_left_eV_per_angstrom": 0.383, "dopants": {"P": {"effective_coordination_number": 3.94, "oxygen_bond_angstrom": 1.54, "share_of_its_oxygens_on_Si": 0.12, "share_of_its_oxygens_on_Hf": 0.5}, "Sm": {"effective_coordination_number": 5.31, "oxygen_bond_angstrom": 2.343, "share_of_its_oxygens_on_Si": 0.36, "share_of_its_oxygens_on_Hf": 0.52}}, "Si_O_Si_bridges": 43, "oxygens_on_one_Si": 10, "O_O_bonds": 0}, "structure_from_the_learned_potentials": {"cell_angstrom": [10.5, 10.5, 29.0], "elements": "Si O Si O O O O O O Si O O Si O O O Si O O O Si O O O Si O O O O O Si O Si Si Si Si Si Si O O O O O Si Si O O O Si O O Si O Si Si O O Si O Si O O O O Si O O O O O Si O O Hf O O O O O O O O Hf Hf O Hf O O Hf O O O O O O O O O Hf Hf Hf Hf Hf Hf Hf O Hf O O O O O Hf Hf Hf Hf O O O Hf O O O Hf O O O Hf O O O O O Hf Hf O O O O Hf O Hf O O Sm O O O O O P O O O O O O Sm O P Sm O Sm Sm O Sm", "tags": "0010100110000100011111110000010100001110001101101101011001100100011011102112212211121121212121122212121112211112112122112222112222121221121212211111111111111111111111", "positions_angstrom": [[4.132, 8.754, 5.845], [2.688, 8.373, 5.144], [2.376, 2.616, 15.06], [7.721, 10.191, 6.207], [7.93, 8.513, 12.39], [3.812, 10.216, 6.453], [1.936, 1.716, 5.964], [3.866, 2.934, 10.021], [3.255, 9.02, 11.974], [5.612, 3.394, 6.557], [0.353, 2.418, 8.054], [10.269, 0.332, 6.56], [8.254, 7.881, 8.381], [9.331, 2.641, 10.251], [8.756, 3.938, 7.816], [3.432, 5.638, 8.264], [9.342, 2.672, 8.647], [1.908, 1.72, 10.884], [0.88, 6.892, 12.356], [6.243, 2.55, 10.727], [4.115, 9.117, 10.618], [5.415, 4.986, 10.251], [9.396, 0.319, 11.898], [1.665, 6.209, 10.039], [0.407, 1.832, 6.515], [3.043, 1.366, 8.233], [9.001, 9.326, 8.364], [4.945, 4.82, 6.134], [0.233, 7.231, 5.465], [4.163, 9.873, 14.332], [9.237, 6.753, 5.904], [3.493, 8.046, 9.563], [8.638, 3.799, 6.189], [2.546, 6.866, 8.889], [3.883, 5.871, 6.709], [1.753, 7.31, 5.991], [1.932, 5.904, 11.645], [6.451, 2.77, 12.325], [3.982, 0.178, 10.198], [9.83, 2.774, 5.688], [2.514, 5.866, 5.813], [5.71, 3.415, 8.162], [8.047, 2.653, 12.522], [1.59, 2.722, 12.164], [7.04, 8.724, 5.988], [3.605, 5.982, 11.96], [3.683, 3.451, 15.438], [8.46, 1.379, 8.169], [5.338, 3.472, 9.72], [0.059, 2.528, 12.576], [4.424, 7.41, 6.734], [6.961, 7.92, 11.269], [5.634, 8.903, 5.183], [5.142, 5.492, 11.769], [9.314, 1.906, 11.754], [9.16, 6.843, 7.526], [8.917, 5.226, 5.476], [3.143, 1.506, 9.838], [7.836, 7.495, 9.906], [3.354, 1.25, 6.665], [6.888, 8.104, 7.509], [9.353, 4.472, 15.997], [7.098, 3.296, 5.892], [4.581, 2.198, 6.153], [8.854, 0.055, 7.319], [2.716, 7.683, 14.112], [5.859, 1.819, 13.508], [1.863, 7.658, 7.61], [6.21, 6.662, 12.0], [5.714, 8.889, 10.824], [2.905, 9.192, 13.543], [8.114, 7.74, 5.241], [9.321, 1.644, 23.802], [6.855, 1.589, 18.161], [5.44, 5.162, 19.811], [6.512, 1.642, 23.852], [9.322, 5.146, 23.8], [5.511, 1.701, 19.753], [1.582, 3.393, 22.041], [4.077, 8.642, 23.803], [5.531, 8.537, 19.922], [2.916, 5.233, 20.137], [1.676, 8.729, 18.581], [0.116, 10.391, 23.429], [5.698, 4.224, 12.758], [4.356, 3.405, 19.646], [4.072, 1.649, 23.798], [1.421, 5.742, 16.325], [7.949, 1.644, 22.329], [5.646, 3.388, 17.794], [4.113, 6.892, 21.843], [3.008, 1.663, 20.145], [9.328, 8.645, 23.803], [6.961, 5.742, 16.061], [8.201, 8.639, 20.162], [4.069, 5.146, 23.804], [6.511, 5.142, 23.854], [4.107, 3.4, 21.843], [2.766, 7.088, 15.916], [5.366, 6.893, 23.429], [7.012, 8.738, 18.5], [2.701, 5.144, 22.327], [9.523, 3.317, 19.743], [9.596, 6.917, 19.759], [4.333, 6.866, 19.756], [6.832, 3.393, 22.04], [0.119, 6.893, 23.425], [8.279, 5.181, 20.18], [8.248, 1.579, 20.206], [8.225, 3.179, 18.243], [0.223, 5.019, 19.723], [9.358, 3.392, 21.846], [1.699, 5.174, 18.376], [1.838, 1.592, 18.358], [7.949, 5.144, 22.329], [4.421, 10.393, 19.743], [9.361, 10.392, 21.845], [1.262, 5.144, 23.85], [3.057, 6.898, 18.12], [9.587, 10.478, 19.694], [1.262, 1.642, 23.856], [6.518, 8.645, 23.855], [6.835, 10.392, 22.037], [5.361, 3.394, 23.427], [9.77, 8.509, 14.983], [0.476, 10.405, 18.034], [6.837, 6.894, 22.042], [5.369, 10.392, 23.427], [1.585, 10.394, 22.041], [4.112, 10.39, 21.846], [8.391, 7.057, 18.076], [9.362, 6.895, 21.843], [5.729, 10.274, 18.153], [2.704, 8.644, 22.329], [2.698, 1.644, 22.33], [6.479, 1.432, 16.135], [8.246, 10.376, 18.161], [1.588, 6.895, 22.035], [1.761, 8.673, 16.515], [0.112, 3.392, 23.429], [0.205, 8.735, 20.001], [7.954, 8.644, 22.33], [1.269, 8.642, 23.852], [2.99, 8.582, 20.187], [9.792, 6.73, 16.223], [0.304, 1.726, 19.75], [2.852, 3.437, 18.273], [0.404, 3.36, 17.642], [6.656, 8.343, 16.031], [0.453, 6.999, 18.226], [10.279, 3.272, 16.157], [2.99, 10.386, 18.353], [9.729, 1.874, 15.958], [2.075, 1.43, 16.172], [5.757, 7.008, 17.853], [1.751, 4.297, 11.862], [1.435, 9.899, 13.725], [6.138, 10.403, 14.598], [2.466, 2.252, 13.473], [6.038, 6.958, 16.281], [0.444, 10.319, 15.68], [0.972, 3.497, 15.175], [7.07, 5.043, 18.345], [5.726, 3.359, 15.386], [4.747, 6.643, 15.574], [10.098, 8.76, 12.699]]}, "structure_after_r2SCAN": {"cell_angstrom": [10.5, 10.5, 29.0], "elements": "Si O Si O O O O O O Si O O Si O O O Si O O O Si O O O Si O O O O O Si O Si Si Si Si Si Si O O O O O Si Si O O O Si O O Si O Si Si O O Si O Si O O O O Si O O O O O Si O O Hf O O O O O O O O Hf Hf O Hf O O Hf O O O O O O O O O Hf Hf Hf Hf Hf Hf Hf O Hf O O O O O Hf Hf Hf Hf O O O Hf O O O Hf O O O Hf O O O O O Hf Hf O O O O Hf O Hf O O Sm O O O O O P O O O O O O Sm O P Sm O Sm Sm O Sm", "tags": "0010100110000100011111110000010100001110001101101101011001100100011011102112212211121121212121122212121112211112112122112222112222121221121212211111111111111111111111", "positions_angstrom": [[4.132, 8.754, 5.845], [2.688, 8.373, 5.144], [2.798, 2.712, 14.779], [7.721, 10.191, 6.207], [7.867, 8.597, 12.379], [3.812, 10.216, 6.453], [1.936, 1.716, 5.964], [3.993, 2.867, 10.114], [3.254, 8.928, 11.686], [5.612, 3.394, 6.557], [0.353, 2.418, 8.054], [10.269, 0.332, 6.56], [8.254, 7.881, 8.381], [9.422, 2.641, 10.255], [8.756, 3.938, 7.816], [3.432, 5.638, 8.264], [9.342, 2.672, 8.647], [1.943, 1.636, 10.77], [0.876, 6.732, 12.498], [6.504, 2.698, 10.542], [4.211, 9.1, 10.419], [5.379, 5.056, 10.179], [9.041, 0.503, 12.123], [1.653, 6.365, 10.098], [0.407, 1.832, 6.515], [3.043, 1.366, 8.233], [9.001, 9.326, 8.364], [4.945, 4.82, 6.134], [0.233, 7.231, 5.465], [4.565, 9.818, 13.861], [9.237, 6.753, 5.904], [3.62, 8.02, 9.382], [8.638, 3.799, 6.189], [2.546, 6.866, 8.889], [3.883, 5.871, 6.709], [1.753, 7.31, 5.991], [1.925, 5.85, 11.654], [6.627, 2.903, 12.13], [4.134, 0.176, 10.085], [9.83, 2.774, 5.688], [2.514, 5.866, 5.813], [5.71, 3.415, 8.162], [8.208, 3.101, 12.488], [1.7, 2.68, 12.021], [7.04, 8.724, 5.988], [3.584, 5.89, 11.964], [4.109, 3.541, 15.103], [8.46, 1.379, 8.169], [5.388, 3.525, 9.695], [0.223, 2.395, 12.58], [4.424, 7.41, 6.734], [6.974, 7.931, 11.222], [5.634, 8.903, 5.183], [5.135, 5.52, 11.713], [9.336, 2.063, 11.814], [9.16, 6.843, 7.526], [8.917, 5.226, 5.476], [3.238, 1.476, 9.81], [7.919, 7.482, 9.927], [3.354, 1.25, 6.665], [6.888, 8.104, 7.509], [9.869, 4.62, 15.931], [7.098, 3.296, 5.892], [4.581, 2.198, 6.153], [8.854, 0.055, 7.319], [2.967, 7.729, 13.872], [6.1, 1.788, 13.147], [1.863, 7.658, 7.61], [6.172, 6.72, 11.952], [5.804, 8.909, 10.667], [3.176, 9.224, 13.275], [8.114, 7.74, 5.241], [10.026, 1.632, 23.441], [7.476, 1.513, 17.638], [6.11, 5.138, 19.374], [7.217, 1.63, 23.491], [10.027, 5.135, 23.439], [6.191, 1.664, 19.333], [2.287, 3.381, 21.68], [4.782, 8.631, 23.442], [6.22, 8.514, 19.547], [3.603, 5.26, 19.783], [2.296, 8.732, 18.27], [0.821, 10.379, 23.068], [5.773, 4.263, 12.619], [5.063, 3.368, 19.269], [4.777, 1.637, 23.437], [2.136, 5.694, 16.035], [8.654, 1.632, 21.968], [6.258, 3.313, 17.377], [4.818, 6.88, 21.482], [3.706, 1.621, 19.792], [10.032, 8.633, 23.442], [7.412, 5.751, 15.565], [8.868, 8.641, 19.786], [4.774, 5.135, 23.443], [7.216, 5.13, 23.492], [4.812, 3.388, 21.482], [3.342, 7.139, 15.632], [6.071, 6.881, 23.068], [7.676, 8.72, 18.093], [3.405, 5.133, 21.966], [10.185, 3.287, 19.403], [10.237, 6.894, 19.413], [5.023, 6.86, 19.376], [7.537, 3.382, 21.679], [0.824, 6.882, 23.064], [8.95, 5.182, 19.799], [8.958, 1.544, 19.903], [8.853, 3.054, 17.936], [0.901, 4.982, 19.448], [10.063, 3.38, 21.485], [2.36, 5.172, 18.097], [2.497, 1.585, 18.051], [8.654, 5.132, 21.968], [5.086, 10.366, 19.359], [10.066, 10.38, 21.484], [1.967, 5.132, 23.489], [3.708, 6.977, 17.774], [10.222, 10.477, 19.359], [1.966, 1.63, 23.495], [7.223, 8.633, 23.494], [7.54, 10.381, 21.676], [6.066, 3.382, 23.066], [10.012, 8.708, 14.642], [1.119, 10.438, 17.764], [7.542, 6.883, 21.681], [6.074, 10.38, 23.066], [2.29, 10.382, 21.68], [4.816, 10.378, 21.485], [9.077, 7.092, 17.677], [10.066, 6.883, 21.482], [6.369, 10.228, 17.761], [3.409, 8.633, 21.968], [3.403, 1.632, 21.969], [7.112, 1.344, 15.672], [8.919, 10.358, 17.754], [2.293, 6.883, 21.674], [2.021, 8.553, 16.198], [0.817, 3.38, 23.068], [0.867, 8.732, 19.679], [8.658, 8.632, 21.969], [1.973, 8.63, 23.491], [3.674, 8.592, 19.836], [10.56, 6.868, 15.826], [0.99, 1.73, 19.449], [3.506, 3.419, 17.958], [0.999, 3.388, 17.388], [7.309, 8.372, 15.68], [1.147, 6.939, 17.986], [10.764, 3.381, 15.967], [3.639, 10.363, 17.954], [10.126, 2.033, 15.743], [2.549, 1.511, 15.871], [6.37, 7.015, 17.443], [1.703, 4.238, 11.616], [1.738, 9.992, 13.473], [6.724, 10.242, 13.922], [2.769, 2.317, 13.198], [6.616, 7.025, 15.871], [0.733, 10.466, 15.45], [1.381, 3.586, 14.902], [7.792, 5.011, 17.836], [6.227, 3.346, 15.034], [5.302, 6.912, 15.137], [10.251, 8.837, 12.497]]}, "notes_on_the_results": {"known_limit": "Where our DFT code holds a lanthanide's 4f shell in the core, it uses pslibrary's PAW files with an added f projector. That projector was set by agreement with VASP, so a repeat in VASP isn't wholly independent. "}, "run_times": ["melt and quench of 2 cells with the learned potential PET-MAD, 64 runs (166 atoms): 2,978 to 6,451 s each on 4 vCPUs (AMD EPYC, Intel Xeon).", "r²SCAN relaxation in our DFT code, 128 runs (166 atoms): 169 to 1,270 s each on 16 vCPUs (AMD EPYC, Intel Xeon).", "HSE06 single point in our DFT code, 3 runs (166 atoms): 434 to 578 s each on 16 vCPUs (AMD EPYC)."]}